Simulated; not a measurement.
{"formula": "C4H14N2O16Se6Zn2", "space_group": "P-1", "property": "orbital make-up of the electronic states", "method": {"name": "r²SCAN+rVV10, with Löwdin's projections of the states", "program": "our DFT code", "known_error": "In our tests on 61 crystals, our DFT code and VASP agreed within 0.05 eV on a centre and 1 point on a share nine times in ten, but another choice of orbitals often changes a share by 10 to 60% of itself, and typically moves a centre by 0.1 eV, or by 0.3 for an early metal's d and 0.7 for a metal's p."}, "notes": ["Our DFT code projects the states on free atoms' orbitals, made orthogonal by Löwdin's method, and our own script averages over energy, so counts and shares are approximate.", "A shell's centre is the mean energy of the middle 80% of its filled states, over all its element's atoms, and its marks are the means around their 10% and 90% points. Its count includes its share of the bonds, so a formally empty shell has one too.", "In our tests against measurement (in arXiv:1505.05245 and arXiv:2007.11150), r²SCAN put the d states of Zn and Cd 1.6 to 3.2 eV too high.", "Energies are from the valence-band top, and states are counted down to −12 eV, or −17 for Zn 3d. A shell may have gaps between its marks, so its centre is a mean and needn't be a level. Weight in a distant band can pull a mark far out, and the centre too.", "The shares of the highest filled and the lowest empty state are means over any states that are degenerate with them. Those within 0.3 eV can differ, since a flatter band nearby can outweigh that state.", "The rest of the states lies in shells that aren't named, such as most elements' outer s, or in no orbital, as between the atoms. Most metals' empty p shells aren't projected on, so their neighbours' counts and shares take in part of that weight.", "These states are calculated without spin–orbit coupling, which would split Se 4p.", "The remaining notes are on the crystal's structure and ground state.", "The gap in r²SCAN+rVV10 is typically 20 to 30% too narrow, by our tests."], "caution": "Some of these results are doubtful; see the notes after them.", "values": {"filled_shells": {"N 2p": {"electrons_per_atom": 3.6, "centre_eV": -7.27, "lower_mark_eV": -10.6, "upper_mark_eV": -3.4}, "H 1s": {"electrons_per_atom": 0.6, "centre_eV": -5.94, "lower_mark_eV": -10.3, "upper_mark_eV": -3.4}, "Zn 3d": {"electrons_per_atom": 9.9, "centre_eV": -3.81, "lower_mark_eV": -5.2, "upper_mark_eV": -1.8}, "C 2p": {"electrons_per_atom": 2.9, "centre_eV": -5.26, "lower_mark_eV": -8.9, "upper_mark_eV": -3.3}, "Se 4p": {"electrons_per_atom": 2.1, "centre_eV": -4.76, "lower_mark_eV": -7.3, "upper_mark_eV": -1.2}, "O 2p": {"electrons_per_atom": 4.9, "centre_eV": -2.75, "lower_mark_eV": -6.7, "upper_mark_eV": -0.5}}, "shares_within_0.3_eV_of_the_valence_band_top_percent": {"O 2p": 77, "Zn 3d": 10, "Se 4p": 5, "the rest": 8}, "shares_within_0.3_eV_of_the_conduction_band_bottom_percent": {"Se 4p": 55, "O 2p": 26, "H 1s": 1, "the rest": 17}, "shares_of_the_highest_filled_state_percent": {"O 2p": 76, "Zn 3d": 7, "Se 4p": 6, "the rest": 10}, "shares_of_the_lowest_empty_state_percent": {"Se 4p": 56, "O 2p": 27, "the rest": 16}}, "structure": {"cell": {"a": 7.435, "b": 8.508, "c": 9.296, "alpha": 115.55, "beta": 93.74, "gamma": 114.66}, "sites": [["N", "2i", 0.1323, 0.1492, 0.1677], ["H", "2i", 0.0341, 0.8533, 0.1064], ["H", "2i", 0.0754, 0.739, 0.8191], ["H", "2i", 0.1751, 0.1972, 0.2938], ["H", "2i", 0.1841, 0.9871, 0.8557], ["H", "2i", 0.2428, 0.262, 0.1521], ["H", "2i", 0.0488, 0.5828, 0.1563], ["H", "2i", 0.2983, 0.994, 0.1177], ["Zn", "2i", 0.2907, 0.3889, 0.6927], ["C", "2i", 0.0785, 0.8817, 0.8884], ["C", "2i", 0.1396, 0.9595, 0.0741], ["Se", "2i", 0.1853, 0.921, 0.5041], ["Se", "2i", 0.3535, 0.6103, 0.0859], ["Se", "2i", 0.3632, 0.6564, 0.5373], ["O", "2i", 0.0209, 0.2797, 0.5153], ["O", "2i", 0.1702, 0.4484, 0.898], ["O", "2i", 0.1888, 0.6147, 0.2154], ["O", "2i", 0.1957, 0.1114, 0.6752], ["O", "2i", 0.3877, 0.6695, 0.7226], ["O", "2i", 0.3902, 0.9043, 0.6092], ["O", "2i", 0.3975, 0.2873, 0.4824], ["O", "2i", 0.4218, 0.4642, 0.1271]], "relaxed_in": "r²SCAN+rVV10", "starting_structure": "a measured one from the Crystallography Open Database"}, "ground_state": {"method": "r²SCAN+rVV10", "program": "our DFT code", "energy_above_hull_meV_per_atom": 312, "magnetic_order": "none"}, "notes_on_the_results": {"notes": ["What a shell has below the lowest energy that is counted, as in the 2s bands of N, O and F, is left out, so its count can be short. That limit may run through a band here, so the marks and centres of N 2p and H 1s may depend on it."]}, "run_times": {"this_property": ["Our DFT code, r²SCAN+rVV10 single point with density of states (44 atoms, 60 k-points, 560-point k-mesh for the density of states): 2.3 min on 16 vCPUs (AMD EPYC)."]}}